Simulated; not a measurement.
{"defect": "a dangling bond on Si, backed by two Si and one Ge (a model of the Pb1 centre)", "passivant": "Br", "place": "1.0 Å into the Si₀.₇₅Ge₀.₂₅ from interface 1, strained Si₀.₇₅Ge₀.₂₅(001) under SiO₂", "stack": "SiO₂ on strained Si₀.₇₅Ge₀.₂₅(001)", "series": ["one dangling bond's passivants (at H109, a dangling bond on Si, backed by two Si and one Ge (a model of the Pb1 centre)) in a stack of SiO₂ on strained Si₀.₇₅Ge₀.₂₅(001), by the passivant", "Br on the dangling bonds in a stack of SiO₂ on strained Si₀.₇₅Ge₀.₂₅(001)"], "model": "The clean cell has 208 atoms and is 10.9 × 10.9 Å in the plane. It repeats 18 Å of Si₀.₇₅Ge₀.₂₅ and 12 Å of amorphous SiO₂, with no vacuum. In the plane the Si₀.₇₅Ge₀.₂₅ has r²SCAN's lattice constant of Si (a = 5.444 Å). The alloy is ordered, but its atoms that bond to the film's anions are all Si, and so are those that bear H. Its band edges are those of a 16-atom cell of another order, which in r²SCAN lay within 0.06 eV (about 10% of the gap) of the mean of six random 64-atom ones. The film is one small, fully bonded network of about 2.2 g/cm³, which stands in for the glass. The channel's atoms with one, two and three bonds to O number 2, 5 and 2 at interface 1, and 2, 5 and 0 at interface 2. The cell has the bonds of a model of SiO₂ on Si(001). That is one of 48 networks that were annealed by switching bonds under a model of springs, with six H atoms on chosen sorts of site. The learned potential PET-MAD relaxed the lowest, and r²SCAN chose among eight for a low energy, a clean gap, a small field in the channel and a usual density. The cell was aged until 47 anneals and pushes with PET-MAD proposed nothing that r²SCAN put 0.01 eV lower. r²SCAN then relaxed its atoms and its period. A real interface has many local structures, and this is only one. The disorder of so small a cell leaves a built-in field of about 0.5 V/nm in the film, in HSE06, which shifts its levels with depth. The alloy's order has two planes of pure Si and two of half Ge in turn, which a trend with depth will follow. The three planes beside interface 2 have no Ge.", "method": "Plane-wave PAW DFT in our DFT code, with waves that fade out about a cutoff of 510 eV and end at 561, the one k-point (¼, ¼, ¼) and 0.01 eV of Gaussian smearing. The meta-GGA r²SCAN and the screened hybrid HSE06 each relaxed all the atoms, at a fixed lattice. The learned potential PET-MAD, which knows no charge, relaxed 12 starts of the bare defect and 40 with the passivant, and proposed their forms. Rough neutral single points, and then the relaxed states' orbitals, suggested which charges could be stable with the Fermi level between about -1.6 and 2.5 eV on HSE06's scale below. No charge past ±4 was tried, nor past ±2 in a cell that differs from the clean one only by an O atom or an added H. r²SCAN relaxed the likeliest forms, and any that were built by rule, with the charge +1, 0 or −1 when bare and 0 with the passivant. In each charge that the passivated one held, it also relaxed any new form among the lowest two that another learned potential found from those forms and 32 or more distortions. For the passivated defect that search had two rounds, whose starts and forms are counted together, repeats included. The second had more and other distortions, and handed up to twice as many forms to r²SCAN. HSE06 relaxed the lowest of them, and further starts. Each charge's lowest state was then solved again with a free spin and a search for lower electronic states. A charge counts only if it stays at the defect, and its periodic images are removed by this study's own solution of Komsa and Pasquarello's model for layered dielectrics. The single points are only of the charges that HSE06 holds. So small a cell can't show a shallow level. A layer's band edges are calculated apart, in the same functional on a k-mesh, and lined up by the potential at its inner atoms. They are the bulk material's, and lack a thin layer's confinement, though a monolayer's are those of the lone sheet. A crystal's have r²SCAN's shift from spin–orbit coupling, which nothing else has, and a glass's lie in the tails of its bands. No energy has vibrations or temperature.", "known_errors": "Against 10 measured activation energies of H₂'s reaction with dangling bonds and of the H's loss, with zero-point terms, HSE06 was 0.35 eV off on average (16% of their size). That missed our marks, but beat predicting no change between like cases. The others' mean misses were: HISS 0.36 eV (17%), r²SCAN 0.39 eV (18%). At the Si and Ge of a channel, its barriers counted from H₂ in the gas were on average 0.33 eV too low (21%), and its energies to free an H atom 0.48 eV too high (18%). Some of the measured barriers count from H₂ dissolved in the oxide, which could move that first error by 0.1 eV (6%) either way. Those are all in Si, SiGe, SiC or SiO₂, and no other material's, passivant's or step's energy was checked. r²SCAN's anharmonic X–H stretches were on average 2.6% from 12 measured ones, some of them on free surfaces. That failed our check, as it did no better between like cases than predicting no change. Against 10 measured levels of dangling bonds at Si and SiC under SiO₂, HSE06 was 0.58 eV off on average (28% of the gap). That failed our check, as it did no better between like cases than predicting no change. On Si its +1/0 levels were on average 0.31 eV too low (28%), and its 0/−1 levels 0.13 eV too high (12%). On SiC those of a C adatom over a second-layer C, which may not be the measured centre, were 2.01 eV too high (62%). Against 46 measured levels of main-group defects in bulk crystals, placed in the middle of such stacks' channels, HSE06 gave a value for 43, and was 0.13 eV off on average (7% of the gap). That missed our marks, but beat predicting no change between like cases. Against 24 measured levels of transition metals placed likewise, HSE06 was 0.18 eV off on average (13% of the gap). That passed our check. Against 9 measured levels in insulators, which are less surely assigned, HSE06 gave a value for 7, and was 0.54 eV off on average (8% of the insulator's calculated gap), mostly too low. That missed our marks, but beat predicting no change between like cases. Against 36 measured valence offsets at insulators, HSE06 was 0.73 eV off on average (36% of their size), mostly too low. That missed our marks, but beat predicting no change between like cases. HSE06's isotropic hyperfine couplings were a median of 22% from 9 measured ones. That missed our marks, but beat predicting no change between like cases. A 4×4 k-mesh moved r²SCAN's formation energies of seven defects by up to 0.03 eV (about 1%) in a stack on Si that is 12 Å wide, and a Si vacancy's by 0.18 eV (about 5%) in one of 11 Å. The search for forms had one round unless the method says two, and it can miss a lower one, above all in a glass. After one round, a harder search put some charge over 0.1 eV lower in r²SCAN in 18 of 70 random defects, by 0.55 eV on average (19% of those formation energies) and up to 1.3. After two, a third round did so in 8 of 50 others, by 0.47 eV on average (23% of those formation energies) and up to 1.0. A state with fewer than two unpaired electrons had our DFT code's light search for lower electronic states, and its standard one lowered none of 180 such states. In 139 defects, VASP's r²SCAN levels on the same structures differed by 0.02 eV on average (0.8% of the first layer's HSE06 gap). In 73 cases drawn at random, a wider search from another seed found a passivated form over 0.1 eV lower in r²SCAN for 21, by up to 3.44 eV (74% of its binding energy). In 69 cases, VASP's r²SCAN binding energy on the same structures differed by 0.03 eV on average (0.5%).", "notes": ["The stack was built round an H atom at this site, so a larger passivant may have less room than one that was there as the insulator grew.", "In each charge the search preferred forms in which the passivant stays as a cap on that atom. One with other bonds can be lower.", "Bare: At a level outside the gap of Si₀.₇₅Ge₀.₂₅, one of the two charges would in time give its carrier to those bands. It stays at the defect here, since this thin cell's gap is wider or its own atoms hold it.", "With the passivant: No other charge was run, as no form had an orbital at the defect that could take one in that range. This cell can't show a shallow level.", "With the passivant: The defect may have further levels in its own layer's wider gap, since a charge whose orbital lies in the bands of Si₀.₇₅Ge₀.₂₅ can't be kept on it here.", "With the passivant: In charge 0 it lies 0.1 Å into the amorphous SiO₂ from interface 1, strained Si₀.₇₅Ge₀.₂₅(001) under SiO₂."], "conventions": "Edges, levels and orbitals count from each functional's own valence edge of Si₀.₇₅Ge₀.₂₅, where that layer comes nearest to the bare defect. A built-in field makes that edge vary with depth, which moves any energy that changes the charge. A binding energy is what it takes to remove the passivant, and a reaction energy is negative where passivation gives energy off. An energy at an edge or at mid-gap has the Fermi level there in Si₀.₇₅Ge₀.₂₅, and each defect in its lowest held charge. Atoms keep their numbers in the clean stack, added ones follow those, and z runs across the layers. Each near atom is at its periodic image nearest the defect, so a bond may cross the cell's edge. An IAO charge is an atom's charge in our DFT code's intrinsic atomic orbitals.", "band_edges_eV": {"HSE06": {"Si₀.₇₅Ge₀.₂₅": {"valence": 0.0, "conduction": 0.91}, "amorphous SiO₂": {"valence": -3.74, "conduction": 3.73}}, "HISS": {"Si₀.₇₅Ge₀.₂₅": {"valence": 0.0, "conduction": 1.17}, "amorphous SiO₂": {"valence": -4.27, "conduction": 4.28}}, "TASK": {"Si₀.₇₅Ge₀.₂₅": {"valence": 0.0, "conduction": 0.84}, "amorphous SiO₂": {"valence": -3.57, "conduction": 4.93}}, "r²SCAN": {"Si₀.₇₅Ge₀.₂₅": {"valence": 0.0, "conduction": 0.57}, "amorphous SiO₂": {"valence": -3.14, "conduction": 3.22}}, "G₀W₀ from HSE06, in the bulk crystal, on HSE06's scale, with no like correction to the defect's levels": {"known_error": "G₀W₀'s edges aren't shown to be better than the hybrids'. It has no vertex terms or vibrations, its gap of Si is 1.41 eV, or 26% over the 1.12 measured at room temperature, and a start from r²SCAN made seven crystals' gaps 6 to 15% narrower.", "Si₀.₇₅Ge₀.₂₅": {"valence": -0.55, "conduction": 0.63}}}, "binding_energy_eV": {"against a free Br atom": {"with both in charge 0": {"HSE06": 2.17, "HISS": 2.23, "r²SCAN": 2.36}, "at the valence edge": {"HSE06": 2.17, "HISS": 2.23, "r²SCAN": 2.36}, "at mid-gap": {"HSE06": 2.17, "HISS": 2.23, "r²SCAN": 2.36}, "at the conduction edge": {"HSE06": 2.04, "HISS": 2.16, "r²SCAN": 2.35}}}, "reaction_energy_at_mid-gap_eV": {"exchanging atoms with Br₂ molecules": {"HSE06": -1.03, "HISS": -1.17, "r²SCAN": -1.21}, "from HBr, giving off 1/2 H₂": {"HSE06": -0.49, "HISS": -0.6, "r²SCAN": -0.67}}, "effect on the gap of Si₀.₇₅Ge₀.₂₅": {"bare, it has a deep level in the gap; with the passivant, it is neutral across the gap": ["HSE06", "HISS", "r²SCAN"]}, "lowest_held_charges_as_the_Fermi_level_rises_through_that_gap": {"bare": {"HSE06": ["0", "−1"], "HISS": ["0", "−1"], "TASK": ["0", "−1"], "r²SCAN": ["0", "−1"]}, "passivated": {"HSE06": ["0"], "HISS": ["0"], "r²SCAN": ["0"]}}, "charge_transition_levels_eV": {"bare": {"+1/0": {"HSE06": -0.12, "HISS": -0.05, "TASK": -0.42, "r²SCAN": -0.34}, "0/−1": {"HSE06": 0.79, "HISS": 1.11, "TASK": 0.63, "r²SCAN": 0.56}}, "passivated": "No deep level was found."}, "agreement_of_the_functionals": {"spread_of_the_binding_energy_at_mid-gap": "0.19 eV, or 9% of HSE06's binding energy", "all_give_the_reaction_with_the_elements_one_sign": true, "all_give_one_effect_on_the_gap": true}, "bare_at_mid-gap_in_HSE06": [{"charge": "0", "net_spin_moment_mu_B": 1, "atoms": [{"atom": "Si102", "bonds_angstrom": {"Si94": 2.317, "Si97": 2.336, "Ge91": 2.355}, "bond_angles_degrees": [108.2, 108.4, 113.1], "iao_charge": -0.09, "iao_charge_in_the_clean_stack": 0.02}], "largest_move_of_a_host_atom_angstrom": {"within 5 Å": 0.11, "beyond": 0.06}, "hirshfeld_spins": {"Si102": 0.57}, "hyperfine_couplings_MHz": [{"atom": "Si102", "isotope": "Si-29", "isotropic": -332.4, "principal_values": [-475.3, -261.7, -260.3]}, {"atom": "Si81", "isotope": "Si-29", "isotropic": -33.1, "principal_values": [-42.6, -29.4, -27.5]}, {"atom": "Si86", "isotope": "Si-29", "isotropic": -21.9, "principal_values": [-31.5, -17.6, -16.7]}, {"atom": "Si97", "isotope": "Si-29", "isotropic": -15.6, "principal_values": [-22.4, -13.3, -11.1]}], "localised_orbitals": [{"eV": -0.49, "spin": "up", "filling": 1.0, "share_on_the_near_atoms": 0.43, "largest_shares": {"Si102": 0.21, "Ge91": 0.04, "Si81": 0.04, "Si94": 0.03}}, {"eV": 1.13, "spin": "down", "filling": 0.0, "share_on_the_near_atoms": 0.51, "largest_shares": {"Si102": 0.27}}], "included_correction_for_periodic_images_eV": 0.0}], "passivated_in_HSE06": [{"charge": "0", "net_spin_moment_mu_B": 0, "atoms": [{"atom": "Br209", "bonds_angstrom": {"Si102": 2.248}, "iao_charge": -0.15}, {"atom": "Si102", "bonds_angstrom": {"Br209": 2.248, "Si97": 2.342, "Si94": 2.348, "Ge91": 2.377}, "bond_angles_degrees": [84.7, 108.3, 108.7, 113.1, 113.5, 126.8], "iao_charge": 0.15, "iao_charge_in_the_clean_stack": 0.02}], "new_bonds_angstrom": {"Si102–Br209": 2.25}, "largest_move_of_a_host_atom_angstrom": {"within 5 Å": 0.35, "beyond": 0.27}, "included_correction_for_periodic_images_eV": 0.0, "near_atoms_angstrom": {"Br209": [0.03, 0.22, 1.1], "Si102": [-0.03, -0.22, -1.1], "Si97": [1.57, -1.85, -0.6], "Ge91": [0.87, 1.65, -2.26], "O197": [1.18, -2.6, 0.77], "O152": [-2.82, 0.84, 0.97], "Si94": [-1.86, -1.05, -2.32], "O191": [-0.8, 2.94, 1.01], "O108": [3.04, -1.16, -0.66], "Si125": [-2.31, 2.37, 1.28], "Si138": [0.83, -2.63, 2.35], "O177": [1.47, -1.36, 3.08], "O173": [-0.77, -2.7, 2.67], "O190": [1.71, 3.48, 0.34], "O107": [1.83, -2.99, -1.72], "Si101": [-2.95, -2.56, -0.91], "Si81": [2.23, 0.32, -3.67], "Si86": [-0.59, -2.39, -3.77], "O166": [2.29, 1.1, 3.72]}}], "run_times": ["r²SCAN relaxation in our DFT code, 10 runs (207 to 208 atoms): 37 to 158 s each on 16 vCPUs (AMD EPYC).", "search of the defect's forms with the learned potential PET-MAD, 3 runs (207 to 208 atoms): 171 to 353 s each on 16 vCPUs (AMD EPYC).", "r²SCAN single point with a search for lower states in our DFT code, 4 runs (207 to 208 atoms): 97 to 159 s each on 16 vCPUs (AMD EPYC).", "r²SCAN rough single points on the proposed forms in our DFT code, 3 runs (207 to 208 atoms): 13 to 68 s each on 16 vCPUs (AMD EPYC, AMD EPYC 9755).", "HSE06 relaxation in our DFT code, 4 runs (207 to 208 atoms): 185 to 458 s each on 16 vCPUs (AMD EPYC).", "HSE06 single point with a search for lower states in our DFT code, 2 runs (208 atoms): 34 to 39 s each on one H100.", "HSE06 single point with a search for lower states in our DFT code, 3 runs (207 atoms): 29 to 36 s each on one H200.", "HISS single point with a search for lower states in our DFT code, 4 runs (207 to 208 atoms): 46 to 76 s each on one H200.", "TASK single point with a search for lower states in our DFT code, 4 runs (207 to 208 atoms): 89 to 155 s each on 16 vCPUs (AMD EPYC).", "r²SCAN relaxation in our DFT code, 4 runs (208 atoms): 12 to 22 s each on one H100.", "relaxations with a learned potential, and not DFT, 2 runs (208 atoms): 5 to 8 s each on one shared H100.", "r²SCAN single point with a search for lower states in our DFT code (208 atoms): 18 s on one H100.", "HSE06 relaxation in our DFT code (208 atoms): 15 s on one H100.", "HISS single point with a search for lower states in our DFT code (208 atoms): 53 s on one H100."]}